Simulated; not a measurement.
{"formula": "Bi3O3(PO4)", "space_group": "C2/m", "property": "effective masses", "method": {"name": "r²SCAN without spin–orbit coupling or phonons, as the bare bands' conductivity masses, averaged over each edge's carriers at 300 K", "program": "The DFT code and BoltzTraP2 26.3.1"}, "notes": ["A carrier's mass is the harmonic mean over directions.", "The distance to the next band is the least at one k-point, among the states within 0.1 eV of the edge.", "Spin–orbit coupling on its heavy atoms can change the masses markedly.", "Coordinates of k are in the reciprocal axes of the conventional cell.", "The remaining notes are on the crystal's structure and ground state.", "With spin–orbit coupling a gap in r²SCAN is usually too narrow, so it needn't be nearer the real one than the gap without."], "caution": "Some of these results are doubtful; see the notes after them.", "values": {"electron_mass_mₑ": 0.55, "electron_masses_by_direction_mₑ": {"at 8° from c": 0.4, "at 8° from the normal to the bc plane": 0.43, "along b": 1.6}, "electron_density_of_states_mass_mₑ": 0.62, "effective_density_of_conduction_states_at_300_K_per_cm3": 1.2e+19, "conduction_bottom_at": "zone-boundary point k = (0, 1, 0)", "distance_to_the_next_conduction_band_eV": 0.67, "hole_mass_mₑ": 4.2, "hole_masses_by_direction_mₑ": {"along b": 2.3, "at 5° from a": 4.3, "at 5° from the normal to the ab plane": 27}, "hole_density_of_states_mass_mₑ": 4.8, "effective_density_of_valence_states_at_300_K_per_cm3": 2.6e+20, "valence_top_at": "zone-boundary point k = (0, 0, 0.5)", "distance_to_the_next_valence_band_eV": 0.13}, "structure": {"cell": {"a": 12.803, "b": 13.483, "c": 11.868, "beta": 108.93}, "sites": [["Bi", "4g", 0, 0.1723, 0], ["Bi", "8j", 0.0027, 0.1663, 0.3129], ["Bi", "8j", 0.1492, 0.3383, 0.5539], ["Bi", "8j", 0.1755, 0.3432, 0.2305], ["Bi", "8j", 0.1738, 0.3464, 0.8944], ["P", "4i", 0.178, 0, 0.8761], ["P", "4i", 0.162, 0, 0.2582], ["P", "4i", 0.4798, 0, 0.6753], ["O", "4h", 0, 0.2332, 0.5], ["O", "4i", 0.1077, 0, 0.3573], ["O", "4i", 0.173, 0, 0.7448], ["O", "4i", 0.2998, 0, 0.9599], ["O", "4i", 0.2883, 0, 0.3136], ["O", "4i", 0.3527, 0, 0.6405], ["O", "4i", 0.4643, 0, 0.1893], ["O", "8j", -0.0043, 0.2752, 0.1632], ["O", "8j", 0.0091, 0.4039, 0.6207], ["O", "8j", 0.1227, 0.0955, 0.9002], ["O", "8j", 0.1267, 0.0956, 0.1841], ["O", "8j", 0.1688, 0.2483, 0.7208], ["O", "8j", 0.169, 0.2663, 0.0556], ["O", "8j", 0.1644, 0.2492, 0.3812]], "relaxed_in": "r²SCAN", "starting_structure": "a calculated one from the Alexandria database"}, "ground_state": {"method": "r²SCAN", "program": "dft", "energy_above_hull_meV_per_atom": 0, "magnetic_order": "none"}, "notes_on_the_results": {"notes": ["The remaining notes are on the crystal's structure and ground state.", "The crystal's relaxation moved far from the starting structure.", "The ground state's band edges weren't searched for again with spin–orbit coupling, so its gap with that may be too wide.", "Without spin–orbit coupling, a wide gap in r²SCAN of an oxide of Bi is typically within about 10% of the measured edge of absorption."], "on_the_method": {"known_error": "We have no test on bands as narrow as its holes', whose masses depend strongly on the functional, and whose real carriers often hop as small polarons."}}, "run_times": {"this_property": ["r²SCAN single point with band energies, 5 runs (66 atoms, 12 k-points): from 81 s (bands at 166 k-points) to 15 min (bands at 320 k-points) on 16 vCPUs, summing to 28 min.", "BoltzTraP2, band interpolation and Boltzmann transport (66 atoms, 8 bands, 406 irreducible k-points): 3 s on 4 vCPUs (AMD EPYC).", "Together these used 7.3 vCPU-hours."]}}